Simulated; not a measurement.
{"formula": "Ag5IO6", "space_group": "R-3c", "property": "the band gap in LAK, TASK, mTASK or HLE17, semilocal stand-ins for a hybrid", "method": {"name": "a meta-GGA made for gaps, starting from the crystal as relaxed in r²SCAN", "program": "VASP 6.6.1", "settings": {"functional": "LAK"}, "run_in": "LAK", "in_general": "Each meta-GGA is self-consistent on the ground state's structure and magnetic order, without spin–orbit coupling. Against measured gaps, our mean signed errors for s–p semiconductors and for insulators over 4.5 eV were: TASK +0.1 and −0.5 eV, mTASK +0.4 and +0.5, LAK −0.2 and −2.4, HLE17 −0.3 and −1.7, and r²SCAN −0.6 and −2.5. All were low for oxides with empty d shells, and TASK averaged −0.7 in oxides and fluorides. VASP gives the levels, and our own scripts find the band edges. Any check in GPAW calls Libxc through a wrapper of our own for LAK and HLE17, and makes some of its PAW files afresh."}, "values": {"band_gap_in_LAK_in_eV": 0.48, "excess_of_the_least_direct_gap_over_the_band_gap_in_LAK_in_eV": 0.06}, "structure": {"cell": {"a": 5.9, "c": 32.557}, "sites": [["Ag", "12c", 0, 0, 0.1486], ["Ag", "18e", 0.2962, 0, 0.25], ["I", "6b", 0, 0, 0], ["O", "36f", 0.051, 0.2873, 0.4666]], "relaxed_in": "r²SCAN", "starting_structure": "a measured one from the Crystallography Open Database"}, "notes_on_the_results": {"notes": ["Band gap in LAK, by VASP, on the structure that r²SCAN gave: 0.48 eV, indirect, from a point near k = (0.01, 0.38, 0.23) to Γ. The least direct gap is 0.54 eV, at Γ. Here k is in the reciprocal axes of the conventional cell.", "Band gap in r²SCAN itself, by our DFT code in the ground state: 0.31 eV, indirect, from the zone-boundary point k = (0, 0.5, 1) to Γ."]}, "run_times": {"this_calculation": ["VASP, LAK ground state and band-edge search (24 atoms, 64 k-points): 18 min on 16 vCPUs (AMD EPYC)."]}}